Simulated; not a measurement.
{"formula": "BiCu2Cl6", "space_group": "C2", "property": "magnetic ground state among collinear orders", "method": {"name": "r²SCAN+U+rVV10 (U = 3 eV on Cu)", "program": "dft", "known_error": "It can choose the wrong order, or give one to a crystal that really has none, and on three antiferromagnets of divalent Cu in our tests, r²SCAN with a U made the strongest coupling 1.3 to 1.9 times the measured one. Its competing phases and elements may have used any of our builds. Put on one zero, their energies agreed within 0.13 meV per atom in nine of ten, but about one magnetic run in fifty ended in another state."}, "notes": ["The moments are spins alone, and a site's is that within a sphere whose radius is about 0.4 of its atom's shortest bond.", "A label such as Cu2 counts that element's sites, in the structure's order.", "The values with spin–orbit coupling rest on a further run, with no atom moved and the spins started along c. All the others leave it out.", "In our tests on five chlorides and bromides, the gap in r²SCAN with a U was up to 1.5 eV too narrow.", "Where Cu is beyond divalent, the gap and the moments can be false: r²SCAN with a U gave both to LaCuO₃, whose films are paramagnetic metals (Wang et al., arXiv:2504.07369, 2025).", "With a U, an order of the d orbitals can distort a crystal far more than it really does."], "caution": "Some of these results are doubtful; see the notes after them.", "values": {"magnetic_order": "ferromagnetic", "kind_of_order_is_decided_in_this_method": false, "net_moment_μB_per_formula_unit": 1.0, "magnetisation_T": 0.053, "site_moments_μB": {"Cu2": 0.34, "Cu1": 0.33, "Cl5": 0.06, "Cl6": 0.09, "Cl1": 0.08}, "with_spin_orbit": {"sizes_of_spin_moments_μB": {"Cu": 0.33}, "net_spin_moment_μB_per_formula_unit": 0.99}, "without_it_on_the_same_k_points": {"sizes_of_spin_moments_μB": {"Cu": 0.33}, "net_spin_moment_μB_per_formula_unit": 1.0}, "list_of_orders_from_another_structure_or_filling": [{"order": "parallel spins", "energy_meV_per_magnetic_atom": 0}, {"order": "spins opposed in none of the other Cu–Cu pairs at 3.54 Å, none of the bridged Cu–Cu pairs at 3.55 Å and half of the Cu–Cu pairs at 5.50 Å", "energy_meV_per_magnetic_atom": 0.1}, {"order": "spins opposed in none of the other Cu–Cu pairs at 3.54 Å, none of the bridged Cu–Cu pairs at 3.55 Å and all of the Cu–Cu pairs at 5.50 Å", "energy_meV_per_magnetic_atom": 0.2}, {"order": "spins opposed in all of the other Cu–Cu pairs at 3.54 Å, none of the bridged Cu–Cu pairs at 3.55 Å and none of the Cu–Cu pairs at 5.50 Å", "energy_meV_per_magnetic_atom": 0.9}]}, "structure": {"cell": {"a": 12.335, "b": 11.516, "c": 6.357, "beta": 101.41}, "sites": [["Bi", "2a", 0, 0, 0], ["Bi", "2b", 0, 0.2285, 0.5], ["Cu", "4c", 0.14, 0.6749, 0.9901], ["Cu", "4c", 0.1477, 0.5531, 0.5636], ["Cl", "4c", 0.1188, 0.698, 0.3327], ["Cl", "4c", 0.127, 0.186, 0.8962], ["Cl", "4c", 0.1299, 0.8508, 0.8452], ["Cl", "4c", 0.1313, 0.042, 0.3908], ["Cl", "4c", 0.1316, 0.3818, 0.3755], ["Cl", "4c", 0.1345, 0.4967, 0.8836]], "relaxed_in": "r²SCAN+U+rVV10 (U = 3 eV on Cu)", "starting_structure": "a calculated one from the Alexandria database"}, "ground_state": {"method": "r²SCAN+U+rVV10", "program": "dft", "energy_above_hull_meV_per_atom": 56}, "notes_on_the_results": {"notes": ["By their coarse meshes of k-points, the list's energies can be several meV off.", "The runs in the list of orders had another structure, spin state or filling of the orbitals than the ground state, so their energies don't measure the coupling of its spins.", "The crystal's relaxation began in space group C2/c with 18 atoms in the primitive cell, and didn't keep that symmetry.", "The magnetic order is undecided, since the lowest states are too close to rank with confidence. One of them has opposed spins and no net moment, and the values are for another.", "This is the lowest state found from 17 collinear starts. The list's distances and energies, per Cu, are from rougher runs with fewer k-points, on the structure to which parallel spins first relaxed. With the two compared states relaxed and with the full k-points, the best other state (spins opposed in all of the other Cu–Cu pairs at 3.54 Å, none of bridged Cu–Cu at 3.55 Å and all of Cu–Cu at 5.50 Å) lies 0.2 meV per Cu higher. The gap depends on the order: in r²SCAN+U+rVV10 and on the same k-points, another state, with opposed spins and no net moment, has a gap that is 0.09 eV wider. The list leaves out further states, from +2.6 up.", "Parallel spins gain 41 meV per Cu by a distortion that changes the crystal's symmetry, to which an opposed order led, and the comparison allows for that.", "The electrons with a U may settle in several states, and this is the lowest that a search found in this cell. The orbitals with a U have less symmetry than the starting structure, and the atoms were free to follow."]}}